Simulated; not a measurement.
{"title": "Diffusion of Sc through Ru, by vacancies", "series": ["Guests in Ru, on the host's site", "Sc in elemental metals, on the host's site"], "method": "Plane-wave PAW DFT in our DFT code, in a neutral periodic cell of the ideal crystal, of fixed size, at 0 K, with no zero-point energy or spin–orbit coupling. The learned potential PET-OMat-S 1.0 proposed starting structures, and gives none of the values. r²SCAN relaxed them with quicker settings: a 3×3×2 k-mesh, a smearing of 0.2 eV, coarser grids, larger cores for a host's late metals, and plane waves that fade out around 390 eV. r²SCAN's energies are single points at those structures, on a 6×6×5 mesh (interpolated from a coarser one) with that cutoff at 450 eV and a search for lower electronic and magnetic states, and are extrapolated from a smearing of 0.1 eV to none. PBEsol, RPBE and optB86b-vdW gave single points on the coarse mesh, with spin only where r²SCAN has moments and with those structures stretched to each one's own lattice, and take r²SCAN's correction for the mesh.", "search": "The potential found 7 forms and tried 35 paths between them. r²SCAN then made 8 relaxations, screened the saddles that could matter by single points, and made 9 climbing-image elastic bands, from bent starts. No saddle's vibrations were calculated. The search allows one vacancy, within 4.8 Å of the guest, and at most one host atom on a wrong site, so it leaves out clusters of vacancies. This is diffusion through the perfect lattice, while in a real film grain boundaries are often much faster.", "definitions": "The migration barrier is the highest saddle of the lowest path found on which the guest can travel without end, over the defect's lowest form. The pair has to travel as a whole, so the vacancy must also get round the guest, or leave it and come back. A binding energy is positive where the two attract. The activation energies are the highest saddle over the lone guest on its site, with and without the cost of making the vacancy, and hold at low temperature while few guests are paired. But where a vacancy costs less than the binding energy, most guests on these sites are paired in equilibrium, so the one with equilibrium vacancies counts from the pair, and equals the migration barrier. Clusters aren't allowed for. A guest that prefers another sort of site has to pay that difference too. A removed host atom joins the host. A relaxation volume is by how much the defect would swell the crystal at a fixed shape (which the bulk modulus also assumes), and directions are on the conventional cell's three axes.", "known_errors": "Against measurements, the main method's activation energies were 7% off on average (0.23 eV, and at worst 32% too low, for Pt in Pt) for self-diffusion in 9 metals, and 6% off on average (0.22 eV, and at worst 17% too high, for Al in Zr) for 14 solutes in Ni, W, Ti and Zr. Differences between guests in one host were off by 0.28 eV, which is 74% of their mean size, and 10 of the 11 over 0.3 eV had the right sign. That misses our mark for the differences. The barrier wasn't checked apart from the other terms. In tests, a final mesh 1.6 times as dense moved 9 barriers by 0.01 eV on average (0.4% of their size, and 0.03 eV at most), and 21 vacancies' formation energies by 0.03 eV on average (1.4% of their size, and 0.13 eV at most). Cells of twice the size moved 14 barriers by 0.09 eV on average (3.0% of their size, and 0.39 eV at most), and 12 vacancies' formation energies by 0.07 eV on average (2.3% of their size, and 0.29 eV at most). VASP in our DFT code's place moved 7 barriers by 0.01 eV on average (0.3% of their size, and 0.02 eV at most), and 4 vacancies' formation energies by 0.01 eV on average (0.3% of their size, and 0.02 eV at most). The search can miss a lower path or form. Of 53 routes that a test searched again, twice as hard and with other potentials, 4 ended with a saddle or a resting form over 0.1 eV lower, and 2 with one that much higher, by up to 23% of the barrier. Binding energies are less sure in proportion. The denser mesh moved 7 of them by 0.03 eV on average (9% of their size, and 0.06 eV at most), and the larger cells moved 10 by 0.04 eV (10%, and 0.14 eV at most).", "host": {"name": "Ru", "structure": "hexagonal close-packed", "space_group": "P6_3/mmc (194)", "r²SCAN lattice constants, Å": [2.704, 2.704, 4.263], "r²SCAN bulk modulus, GPa": 338, "supercell": "96 sites, at least 10.82 Å from their images"}, "values": {"migration barrier, eV": {"r²SCAN": 2.25, "PBEsol": 2.33, "RPBE": 2.07, "optB86b-vdW": 2.2}, "vacancy's formation energy, eV": {"r²SCAN": 2.82, "PBEsol": 3.04, "RPBE": 2.65, "optB86b-vdW": 2.93}, "activation energy with equilibrium vacancies, eV": {"r²SCAN": 4.7, "PBEsol": 4.98, "RPBE": 4.34, "optB86b-vdW": 4.76}, "binding energy of the lowest pair, eV": {"r²SCAN": 0.37, "PBEsol": 0.4, "RPBE": 0.37, "optB86b-vdW": 0.37}, "activation energy at a fixed concentration of vacancies, eV": {"r²SCAN": 1.88, "PBEsol": 1.94, "RPBE": 1.69, "optB86b-vdW": 1.82}, "r²SCAN binding energy of a pair 4.68 Å apart, partly with the quicker settings, eV": 0.01, "the path's highest hop that moves the guest": {"in which": "the guest moves 2.09 Å", "its top over the lowest pair, eV": {"r²SCAN": 0.37, "PBEsol": 0.37, "RPBE": 0.35, "optB86b-vdW": 0.37}}, "directions": "That barrier is for travel in all three dimensions.", "agreement": "r²SCAN, PBEsol, RPBE and optB86b-vdW put the migration barrier from 2.07 to 2.33 eV, a spread of 12% of r²SCAN's value."}, "rates": {"about": "Each is log₁₀ of a rate in s⁻¹, as ν exp(−E/kT) with that functional's energy. ν is 4.2 THz, the frequency in a sine-shaped well of the limiting hop's r²SCAN height, length and mass. That leaves out the entropy and the number of equivalent hops, which can add two or more decades, and an error of 0.1 eV is 0.75 decades at 400 °C.", "one pair's passages over the highest saddle": {"100 °C": {"r²SCAN": -17.8, "PBEsol": -18.9, "RPBE": -15.3, "optB86b-vdW": -17.0}, "400 °C": {"r²SCAN": -4.2, "PBEsol": -4.8, "RPBE": -2.9, "optB86b-vdW": -3.8}, "800 °C": {"r²SCAN": 2.0, "PBEsol": 1.7, "RPBE": 2.9, "optB86b-vdW": 2.3}}, "one guest atom's, with equilibrium vacancies": {"100 °C": {"r²SCAN": -50.8, "PBEsol": -54.6, "RPBE": -46.0, "optB86b-vdW": -51.6}, "400 °C": {"r²SCAN": -22.6, "PBEsol": -24.7, "RPBE": -19.9, "optB86b-vdW": -23.0}, "800 °C": {"r²SCAN": -9.4, "PBEsol": -10.8, "RPBE": -7.8, "optB86b-vdW": -9.7}}}, "the lowest form, in r²SCAN": {"form": "The guest is on a site of Ru, 0.28 Å from its centre. Empty site: Ru (2.4 Å from the guest).", "guest's nearest atoms' distances, Å": {"Ru": [2.62, 2.62, 2.65, 2.65, 2.76, 2.76, 2.79, 2.88, 2.88, 2.88, 2.88]}, "guest's Bader charge, e": 1.51, "guest's Bader volume, Å³": 9.5, "guest's moment, μB": 0.0, "relaxation volume, Å³": 0.8, "atoms around the guest (x y z from it, Å)": "Ru -1.56 -0.71 1.99; Ru -0.17 1.71 1.99; Ru 1.27 -2.32 -0.26; Ru 2.64 0.06 -0.26; Ru -1.50 -2.30 -0.22; Ru 1.24 2.46 -0.22; Ru 1.24 -0.71 -2.40; Ru -2.87 0.08 -0.23; Ru -1.50 2.44 -0.23; Ru -1.48 -0.71 -2.37; Ru -0.13 1.64 -2.37"}, "the highest saddle, in r²SCAN": {"on a hop in which": "an atom of Ru moves 2.51 Å", "that atom's nearest atoms' distances, Å": {"Ru": [2.44, 2.44, 2.45, 2.47, 2.94, 2.97, 2.99, 3.0]}, "guest's nearest atoms' distances, Å": {"Ru": [2.64, 2.65, 2.67, 2.7, 2.7, 2.71, 2.79, 2.81, 2.84, 2.85, 2.93, 3.34]}, "guest's Bader charge, e": 1.51, "guest's Bader volume, Å³": 9.3, "guest's moment, μB": 0.0, "relaxation volume, Å³": 3.2, "atoms around the guest (x y z from it, Å)": "Ru 1.04 -0.85 -2.28; Ru 1.18 -0.84 2.22; Ru 1.18 -2.40 -0.02; Ru 1.15 2.44 0.00; Ru -0.21 1.58 2.18; Ru -0.24 1.60 -2.18; Ru -1.57 -0.79 2.17; Ru -1.62 -0.78 -2.17; Ru -1.59 2.36 0.01; Ru -1.58 -2.37 0.01; Ru -2.93 0.00 0.00; Ru 3.13 -0.42 -1.08"}, "path": {"about": "Energies here are r²SCAN's with the quicker settings, over form A, which is the lowest with the final ones. These hops can be repeated without end, and each round advances the guest by 2.13 Å along [0 0 1] on average.", "forms": {"A": {"energy, eV": 0.0, "form": "The guest is on a site of Ru, 0.28 Å from its centre. Empty site: Ru (2.4 Å from the guest)."}, "B": {"energy, eV": 0.32, "form": "The guest is on a site of Ru, 0.01 Å from its centre. Empty site: Ru (4.6 Å from the guest)."}, "C": {"energy, eV": 0.12, "form": "The guest is on a site of Ru, 0.24 Å from its centre. Empty site: Ru (2.5 Å from the guest)."}}, "hops": [{"from": "A", "to": "B", "in which": "an atom of Ru moves 2.63 Å", "top, eV": 2.27}, {"from": "B", "to": "C", "in which": "an atom of Ru moves 2.51 Å", "top, eV": 2.4}, {"from": "C", "to": "B", "in which": "an atom of Ru moves 2.51 Å", "top, eV": 2.4}, {"from": "B", "to": "A", "in which": "an atom of Ru moves 2.63 Å", "top, eV": 2.27}, {"from": "A", "to": "A", "in which": "the guest moves 2.09 Å", "top, eV": 0.37}]}, "run_times": ["r²SCAN relaxation of the perfect supercell, in our DFT code (96 atoms): 94 s on 16 vCPUs (AMD EPYC).", "r²SCAN single points at the full cutoff, on the fine mesh with a search for lower electronic states, and on the coarse mesh, in our DFT code, 2 runs (95 to 96 atoms): 882 to 1,475 s each on 16 vCPUs (AMD EPYC).", "single points in PBEsol, RPBE, optB86b-vdW, in our DFT code, 2 runs (95 to 96 atoms): 179 to 190 s each on 8 vCPUs (AMD EPYC).", "relaxations of a reference crystal or molecule in each functional, in our DFT code, 4 runs (2 atoms): 6 to 20 s each on 8 vCPUs (AMD EPYC).", "a search for forms and paths with the learned potential PET-OMat-S 1.0, which only proposes structures (95 atoms): 202 s on 8 vCPUs (AMD EPYC).", "a stretch of the search for the lowest path, which is many r²SCAN relaxations and elastic bands, in our DFT code (95 atoms): 169 s on one H100.", "r²SCAN single points at the full cutoff, on the fine mesh with a search for lower electronic states, and on the coarse mesh, in our DFT code, 7 runs (95 to 96 atoms): 37 to 71 s each on one H100.", "single points in PBEsol, RPBE, optB86b-vdW, in our DFT code, 2 runs (95 to 96 atoms): 13 to 48 s each on one H100.", "a search for single sites' forms with the learned potential PET-OMat-S 1.0, which only proposes structures, 2 runs (95 to 96 atoms): 43 to 113 s each on 4 vCPUs (AMD EPYC, Intel Xeon).", "r²SCAN relaxations of one site, in our DFT code, 2 runs (95 to 96 atoms): 80 to 130 s each on 8 vCPUs (AMD EPYC)."]}